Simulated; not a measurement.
{"formula": "Bi6MoO12", "space_group": "R-3", "property": "dielectric response", "method": {"name": "r²SCAN perturbation theory, at 0 K", "program": "dft", "known_error": "In our tests of r²SCAN on salts of Pb or Bi, without spin–orbit coupling, the static permittivity was typically 17% from the measured one and up to 68% (12 crystals), and no electronic permittivity under 10 was compared with a measurement."}, "notes": ["The indices and the reflectance, at normal incidence, hold well below the gap and above the vibrations, and the polarisability is by Clausius and Mossotti's relation. A single permittivity is a mean over directions, and the single index and the reflectance follow from the mean electronic permittivity. The principal indices are listed lowest first, and the birefringence is their spread.", "Tensors have x along a and y in the plane of a and b, and a Born tensor is that of the atom at its site's listed position, with a row for each direction of the field. An element's sites are numbered in the structure's order.", "The listed frequencies are harmonic, at Γ and transverse, with each degenerate set given once. Stability away from Γ wasn't calculated.", "The remaining notes are on the crystal's structure and ground state.", "With spin–orbit coupling a gap in r²SCAN is usually too narrow, so it needn't be nearer the real one than the gap without."], "structure": {"cell": {"a": 10.407, "c": 9.354}, "sites": [["Bi", "18f", 0.0472, 0.2387, 0.6599], ["Mo", "3a", 0, 0, 0], ["O", "18f", 0.0412, 0.1694, 0.8837], ["O", "18f", 0.0397, 0.2001, 0.3861]], "relaxed_in": "r²SCAN", "starting_structure": "a calculated one from the Alexandria database"}, "values": {"static_permittivity": 77.4, "electronic_permittivity": 6.58, "ionic_permittivity": 70.8, "refractive_index": 2.57, "principal_refractive_indices": [2.545, 2.575, 2.575], "birefringence": 0.029, "reflectance_below_the_gap": 0.193, "electronic_polarisability_Å3_per_formula_unit": 45.4, "static_permittivity_tensor": [[55.5, 0, 0], [0, 55.5, 0], [0, 0, 121]], "electronic_permittivity_tensor": [[6.63, 0, 0], [0, 6.63, 0], [0, 0, 6.48]], "born_charges_e": [{"site": "Bi", "mean": 4.55, "tensor": [[4.66, 0.08, -0.2], [-0.04, 4.02, -0.23], [-0.09, 0.11, 4.97]]}, {"site": "Mo", "mean": 9.86, "tensor": [[9.97, -0.32, 0], [0.32, 9.97, 0], [0, 0, 9.65]]}, {"site": "O1", "mean": -3.34, "tensor": [[-1.81, 0.85, -0.49], [0.68, -4.01, 1.84], [-0.62, 2.02, -4.21]]}, {"site": "O2", "mean": -2.85, "tensor": [[-3.65, -0.61, 0.04], [-0.41, -2.53, 0.01], [0.1, -0.4, -2.37]]}], "infrared_active_frequencies_cm-1": [57, 76, 95, 101, 127, 144, 187, 226, 230, 252, 267, 290, 318, 385, 477, 478, 516, 569], "permittivity_that_each_adds": [11.0, 6.65, 11.2, 27.8, 1.11, 0.35, 0.19, 1.23, 3.57, 0.46, 1.15, 2.29, 1.76, 0.06, 0.1, 0.18, 0.58, 1.07], "other_optical_frequencies_cm-1": [69, 70, 94, 95, 136, 144, 160, 195, 223, 274, 308, 345, 369, 397, 484, 497, 601, 771], "highest_polar_longitudinal_frequency_cm-1": 682}, "ground_state": {"method": "r²SCAN", "program": "dft", "energy_above_hull_meV_per_atom": 31, "magnetic_order": "none"}, "notes_on_the_results": {"notes": ["Of the 70.8 that the ions add to the mean permittivity, 27.8 comes from the vibration at 101 cm⁻¹ (kinetic energy 79% O and 21% Bi), 11.2 from that at 95 cm⁻¹ (62% O, 20% Mo and 19% Bi) and 11.0 from that at 57 cm⁻¹ (87% Bi). The polar vibrations' mean frequency, weighted by what each adds and taken over inverse squares, is 89 cm⁻¹.", "The lowest optical vibration's kinetic energy is 87% Bi, and the highest one's 100% O.", "The structure's symmetry forbids piezoelectricity.", "The remaining notes are on the crystal's structure and ground state.", "Without spin–orbit coupling, a wide gap in r²SCAN of an oxide of Bi is typically within about 10% of the measured edge of absorption."]}, "run_times": {"this_property": ["r²SCAN DFPT Γ-point phonons, permittivity and Born charges with their ground state (19 atoms, 4×4×4 k-mesh, further k-points of its own for the field's response): 64 s on 16 vCPUs (AMD EPYC).", "r²SCAN DFPT Γ-point phonons with their ground state (19 atoms, 176 k-points): 2.1 min on 16 vCPUs (AMD EPYC).", "Together these used 50 vCPU-minutes."]}}